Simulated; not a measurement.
{"formula": "Cs2PuBr6", "space_group": "Fm-3m", "property": "magnetic ground state among collinear orders", "method": {"name": "r²SCAN+U (U = 1 eV on Pu)", "program": "dft", "known_error": "Our tests don't give its error for the magnetic order of a compound of Np or Pu, and it can choose the wrong order, or give one to a crystal that really has none."}, "notes": ["The moments are spins alone, and a site's is that within a sphere whose radius is about 0.4 of its atom's shortest bond.", "The values with spin–orbit coupling rest on a further run, with no atom moved and the spins started along c. All the others leave it out. A small change in an actinide's spin doesn't show that the coupling matters little.", "The moments on plutonium are the spins alone, without the orbital moment, which opposes the spin and is usually as large or larger. The real moments on plutonium, and their order, may be quite different, or they may vanish."], "caution": "Some of these results are doubtful; see the notes after them.", "structure": {"cell": {"a": 11.175}, "sites": [["Cs", "8c", 0.25, 0.25, 0.25], ["Pu", "4a", 0, 0, 0], ["Br", "24e", 0.2471, 0, 0]], "relaxed_in": "r²SCAN+U (U = 1 eV on Pu)", "starting_structure": "a calculated one from the Alexandria database"}, "values": {"magnetic_order": "antiferromagnetic", "kind_of_order_is_decided_in_this_method": true, "net_moment_μB_per_formula_unit": 0.0, "site_moments_μB": {"Pu": [4.03, -4.03], "Br": [0.04, -0.04]}, "with_spin_orbit": {"sizes_of_spin_moments_μB": {"Pu": 3.82}}, "without_it_on_the_same_k_points": {"sizes_of_spin_moments_μB": {"Pu": 4.03}}, "list_of_orders": [{"order": "the ground state's order (spins opposed in 2/3 of the Pu–Pu pairs at 7.86 Å and 1/3 at 7.95 Å)", "energy_meV_per_magnetic_atom": -0.6}, {"order": "spins opposed in 2/3 of the Pu–Pu pairs at 7.86 Å and 2/3 at 7.95 Å", "energy_meV_per_magnetic_atom": -0.4}, {"order": "parallel spins", "energy_meV_per_magnetic_atom": 0}, {"order": "spins opposed in none of the Pu–Pu pairs at 7.86 Å and all at 7.95 Å", "energy_meV_per_magnetic_atom": 0.8}]}, "ground_state": {"method": "r²SCAN+U", "program": "dft", "energy_above_hull_meV_per_atom": 0}, "notes_on_the_results": {"notes": ["By their coarse meshes of k-points, the list's energies can be several meV off.", "Spins are opposed in half of the Pu–Pu pairs at 7.90 Å and in all at 11.18 Å. The spins form alternating (111) layers, 6.5 Å apart. With its spins parallel, the net moment is 4.00 μB per formula unit, which counts the spin outside the spheres too. The spins lie 7.9 Å or more apart and hardly couple, so they would be paramagnetic at all but the lowest temperatures.", "This is the lowest state found from four collinear starts. The list's distances and energies, per Pu, are from rougher runs with fewer k-points, on the structure relaxed from parallel spins. With the full k-points, and relaxed only where that promised a gain, this state lies 0.7 meV per Pu below parallel spins. Relaxing this order promised next to no gain, so its structure is the one to which the parallel start relaxed.", "An order of the f orbitals strains the crystal by up to 1.1% and shifts atoms by up to 0.02 Å, which is averaged out in the structure that is given.", "The electrons with a U may settle in several states, and this is the lowest that a search found in this cell. The orbitals with a U have less symmetry than the starting structure, and the atoms were free to follow. An order of f orbitals can distort a crystal far more here than it really does. A run that starts from free atoms' orbitals, with high parallel spins, ends instead in another insulating state. That lies 26 meV per atom above the lowest state that a search of the orbitals finds, with both on a starting guess that a learned potential had relaxed and DFT hadn't."]}}